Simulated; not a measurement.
{"formula": "LaGaO2S", "space_group": "P4mm", "property": "band gap under pressure", "method": {"name": "r²SCAN, from cells of slightly less and more volume with the shape and atoms relaxed, at 0 K", "program": "dft", "known_error": "In our tests of r²SCAN on nine mostly stiff crystals without moments, the gap's dE/d ln V was on average 1.0 eV from the measured one and its dE/dP 7 meV per GPa, though a soft crystal's error per GPa can be many times that."}, "notes": ["The remaining notes are on the crystal's structure and ground state.", "The gap in r²SCAN is typically 20 to 30% too narrow, by our tests."], "structure": {"cell": {"a": 3.858, "c": 5.664}, "sites": [["La", "1a", 0, 0, 0], ["Ga", "1b", 0.5, 0.5, 0.3632], ["O", "2c", 0.5, 0, 0.2541], ["S", "1b", 0.5, 0.5, 0.7605]], "relaxed_in": "r²SCAN", "starting_structure": "a calculated one from the Open Quantum Materials Database"}, "values": {"gap_slope_with_pressure_meV_per_GPa": 60.4, "gap_slope_with_log_volume_eV": -6.12, "least_direct_gap_slope_with_log_volume_eV": -6.12, "hydrostatic_bulk_modulus_GPa": 101}, "ground_state": {"method": "r²SCAN", "program": "dft", "energy_above_hull_meV_per_atom": 80, "band_gap_eV": 1.83, "magnetic_order": "none"}, "notes_on_the_results": {"notes": ["With 2% less and more volume (steps of 0.02 in ln V), and the shape and atoms relaxed, the pressure changes by +2.11 and −1.94 GPa, which is a bulk modulus of 101 GPa. Each 1% of volume changes a by 0.25% and c by 0.50%.", "The r²SCAN gap changes by +122 meV when squeezed and by −123 meV when stretched, so dE/d ln V is −6.12 eV and dE/dP is 60.4 meV per GPa.", "The gap stays direct, so the least direct gap has nearly the same slope."]}, "run_times": {"this_property": ["r²SCAN relaxation in a fixed cell, 5 runs (5 atoms, 490 k-points): from 12 s (1 step) to 24 s (5 steps) on 4 vCPUs (AMD EPYC), summing to 91 s.", "r²SCAN single point with band energies, 3 runs (5 atoms, 100 k-points, bands at 45 k-points): 7 s each on 4 vCPUs (AMD EPYC), summing to 21 s.", "Together these used 7.5 vCPU-minutes."]}}